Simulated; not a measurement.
{"step": "SiH3Cl* → SiH3* + Cl*", "face": "Mo₅Si₃(110)", "about": "Part of a network of reactions for the thermal atomic layer deposition of Mo5Si3 on itself. The slab was cut from the crystal at rev-vdW-DF2's lattice (a = 9.661, c = 4.905 Å), and is 6.8 Å thick, with its lowest 39% of atoms held and Si outermost. In rev-vdW-DF2 it had the lowest surface energy of 18 endings of 3 low-index faces that aren't polar, each in its smallest cell, at chemical potentials midway between those of the film's equilibria with its two neighbouring solids. In rev-vdW-DF2's tests of this slab with Cl, CO and an adatom, a finer k-mesh than the energies' moved an energy of adsorption by up to 0.01 eV (0.7%), a wider cell (where the site was the same) by 0.010 eV (0.5%), and more held layers by 0.11 eV (5.8%), where the percentages are of those energies' mean size.", "method": "Plane-wave PAW DFT in our DFT code. rev-vdW-DF2 made the structures and vibrations, from starts that learned potentials proposed, and r²SCAN+rVV10, optB88-vdW and RPBE are single points on those structures. optB88-vdW is close kin to rev-vdW-DF2, so their agreement shows little, and RPBE has no dispersion, so it binds large fragments too weakly. A star marks what is adsorbed. Each fragment is alone in its cell on a clean face, where a film that grows is crowded and rough. Energies are electronic, with no zero-point energy unless they say so. The slab is Mo30Si24, with its lowest 21 atoms held, in a cell of 1.01 nm² by 22.5 Å, with a dipole correction. Its k-mesh is 2×2 shifted for structures and 3×3 for energies, which are extrapolated from a Gaussian smearing of 0.2 eV. Each energy had a search for lower electronic states. rev-vdW-DF2's also tested for a magnet, and the other methods have spin only where it found one. Wavenumbers are with the slab held still, so by the reduced mass the stretch of a bond to one of its atoms is too low, by up to about half where that atom is much the lighter. Reactants and products are each at their lowest found, and apart, from runs that aren't among those timed here. For a metal complex that any cycle doses, a whole silane, H2, O2, O3 and N2O, that is only among the forms in which it lands from the gas. Free molecules and solids were relaxed in rev-vdW-DF2 too, in cells and meshes of their own, and each method has one cutoff for them and the slab. Atoms count as bonded within 1.22 times the sum of their covalent radii plus 0.1 Å, and hollows of different stacking aren't told apart.", "search": "The learned potential PET-MAD began 18 scans and 40 guesses with the bonds half made, and refined the lowest, which it also tried at 24 other places. Another learned potential climbed from 32 copies of the lowest tops. DFT tried 4 of the lowest paths, and a lower one may exist. Moves between sites and conformers are taken to be faster than the step. One calculator jumped between all these structures, which is the likely cause of any warning on its trajectory's energy.", "known_errors": ["Against 15 barriers of small molecules on Ru, Rh, Ir and NiAl, derived from measurements (three are those of functionals that match molecular beams, one of them RPBE), the mean absolute error was 0.41 eV (46% of the mean size) in rev-vdW-DF2, 0.50 (55%) in r²SCAN+rVV10, 0.35 (39%) in optB88-vdW and 0.16 (18%) in RPBE. On average rev-vdW-DF2 put the 7 from the gas 0.56 eV (77%) too low, the 5 splittings on the surface 0.29 eV (31%) too low and the 3 recombinations 0.28 eV (22%) too high. In rev-vdW-DF2, 29 differences between them of over 0.2 eV (0.87 on average) were 58% off, and 86% had the right sign. So rev-vdW-DF2 missed our pass mark (0.2 eV and 25%, with differences under 50% off and 85% right in sign). RPBE met it. Trends between faces are barely tested. No measured case had a halogen, a precursor or a large ligand, or was on Mo or a silicide.", "A random 162 steps were searched again on PET-MAD alone, about three times as hard and from another seed. In rev-vdW-DF2 its top was over 0.1 eV lower (about 14% of a typical barrier) in 24, and that much higher in 11. Only 10 of the lower ones were converged saddles that lead to the products, and those were at most 0.5 eV lower.", "As a test of the program alone, VASP made r²SCAN+rVV10 single points on the same structures for 1099 steps of smaller fragments without spin. Its barriers differed from our DFT code's by a mean 0.004 eV (0.6% of their mean size), and by at most 0.03."], "outcome": "The top is a saddle that was converged on DFT's forces, with a negative curvature along its mode. DFT relaxations from its two sides gave the structures before and after it. Those could stop at 0.05 eV/Å, so either may be a shelf and no true minimum.", "reaction_energy_eV": {"rev-vdW-DF2": -0.87, "r²SCAN+rVV10": -0.84, "optB88-vdW": -0.94, "RPBE": -0.72, "range": "0.22 eV, 26% of their mean size (0.10 eV without RPBE)", "signs": "agree"}, "in_rev-vdW-DF2": {"apart": {"SiH3Cl*": "Si to 2 Mo; H to 1 Mo (×2)", "Cl*": "Cl to 2 Mo", "SiH3*": "Si to 2 Mo; H to 1 Mo"}, "along_the_path": {"before": {"eV_against_the_top_on_the_structures_mesh": -0.96, "parting_Si1–Cl5_Å": 2.09, "bonded": "Si to 2 Mo; H to 1 Mo (×2)"}, "top": {"eV_against_the_top_on_the_structures_mesh": 0.0, "parting_Si1–Cl5_Å": 2.84, "bonded": "Si to 2 Mo and 1 Si; H to 1 Mo (×2); Cl to 1 Si"}, "after": {"eV_against_the_top_on_the_structures_mesh": -1.34, "parting_Si1–Cl5_Å": 5.86, "bonded": "Si to 2 Mo and 1 Si; H to 1 Mo (×2); Cl to 2 Mo"}}, "at_the_top": {"bonds_to_the_slab_Å": {"Si1–Mo(s)": [2.43, 2.43], "Si1–Si(s)": [2.85], "H2–Mo(s)": [1.8], "H3–Mo(s)": [1.8], "Cl5–Si(s)": [2.36]}, "own_bonds_Å": {"Si1–H2": 1.68, "Si1–H3": 1.68, "Si1–H4": 1.49}, "bader_charge_e": -0.73, "bader_charges_e": {"Si1": 1.5, "H2": -0.48, "H3": -0.48, "H4": -0.61, "Cl5": -0.67}, "work_function_eV": {"clean": 4.92, "with_it": 4.82}, "d_band_centre_of_the_bonded_atoms_when_clean_eV": -0.32, "largest_move_of_a_slab_atom_Å": 0.19, "wavenumbers_cm-1": "167i 93 94 138 178 342 471 524 546 662 1077 1089 1585 1590 2184"}}, "doubts": ["Some of these results are doubtful; see the notes after them."], "notes_on_the_results": {"doubts": ["On PET-MAD the molecule broke as it landed in 11 of 40 tries, so it probably also has a faster way to split than this one."]}, "run_times": ["a search for a fragment's poses with the learned potential PET-MAD (59 atoms): 254 s on 16 vCPUs (AMD EPYC).", "a search for a step's saddles with the learned potential PET-MAD (59 atoms): 949 s on 16 vCPUs (AMD EPYC).", "rev-vdW-DF2 search for a saddle and its ends in our DFT code, with the learned potential PET-MAD choosing the steps, 2 runs (59 atoms): 537 to 5,557 s each on 16 vCPUs (Intel Xeon).", "rev-vdW-DF2 relaxation of a slab in our DFT code (54 atoms): 20 s on 16 vCPUs (AMD EPYC).", "rev-vdW-DF2 single point on a slab in our DFT code, with a search for lower electronic states, 3 runs (54 to 59 atoms): 14 to 647 s each on 16 vCPUs (AMD EPYC, Intel Xeon).", "r²SCAN+rVV10 single point on a slab in our DFT code, with a search for lower electronic states, 2 runs (54 to 59 atoms): 67 to 105 s each on 16 vCPUs (AMD EPYC, Intel Xeon).", "optB88-vdW single point on a slab in our DFT code, with a search for lower electronic states, 2 runs (54 to 59 atoms): 19 to 30 s each on 16 vCPUs (AMD EPYC).", "RPBE single point on a slab in our DFT code, with a search for lower electronic states, 2 runs (54 to 59 atoms): 15 to 16 s each on 16 vCPUs (AMD EPYC).", "searches for saddles and their ends with a learned potential, and not DFT (59 atoms): 22 s on one shared H100.", "rev-vdW-DF2 force constants of an adsorbate by finite differences in our DFT code (59 atoms): 297 s on 16 vCPUs (Intel Xeon)."]}